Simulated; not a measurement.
{"formula": "K2DySbTe4", "space_group": "P2/m", "property": "orbital make-up of the electronic states", "method": {"name": "r²SCAN+rVV10, with Löwdin's projections of the states", "program": "our DFT code", "known_error": "In our tests on 61 crystals, our DFT code and VASP agreed within 0.05 eV on a centre and 1 point on a share nine times in ten, but another choice of orbitals often changes a share by 10 to 60% of itself, and typically moves a centre by 0.1 eV, or by 0.3 for an early metal's d and 0.7 for a metal's p."}, "notes": ["Our DFT code projects the states on free atoms' orbitals, made orthogonal by Löwdin's method, and our own script averages over energy, so counts and shares are approximate.", "A shell's centre is the mean energy of the middle 80% of its filled states, over all its element's atoms, and its marks are the means around their 10% and 90% points. Its count includes its share of the bonds, so a formally empty shell has one too.", "Energies are from the valence-band top, and states are counted down to −17 eV. A shell may have gaps between its marks, so its centre is a mean and needn't be a level. Weight in a distant band can pull a mark far out, and the centre too.", "The shares of the highest filled and the lowest empty state are means over any states that are degenerate with them. Those within 0.3 eV can differ, since a flatter band nearby can outweigh that state.", "The rest of the states lies in shells that aren't named, such as most elements' outer s, or in no orbital, as between the atoms. Most metals' empty p shells aren't projected on, so their neighbours' counts and shares take in part of that weight.", "The d shell of Dy is wide enough to take in part of the neighbours' states, so its weight in the filled states can be too high.", "These states are calculated without spin–orbit coupling, which would split Sb 5p and Te 5p.", "The remaining notes are on the crystal's structure and ground state.", "Dy is calculated as trivalent, with its 4f electrons held in the core, so their moment and levels are left out. Its PAW file is pslibrary's, regenerated with an added f projector that was set by agreement with VASP.", "The gap in r²SCAN+rVV10 is typically 20 to 30% too narrow, by our tests.", "With spin–orbit coupling a gap in r²SCAN+rVV10 is usually too narrow, so it needn't be nearer the real one than the gap without.", "The ground state's values with spin–orbit coupling are our DFT code's without it, plus the changes that VASP finds in r²SCAN, since our DFT code can't add it with our PAW files that hold 4f electrons in the core."], "caution": "The crystal's structure or ground state is in some doubt; see the notes after the results.", "structure": {"cell": {"a": 7.772, "b": 4.449, "c": 8.487, "beta": 107.46}, "sites": [["K", "1a", 0, 0, 0], ["K", "1e", 0.5, 0.5, 0], ["Dy", "1f", 0, 0.5, 0.5], ["Sb", "1g", 0.5, 0, 0.5], ["Te", "2m", 0.237, 0, 0.7095], ["Te", "2n", 0.2632, 0.5, 0.2908]], "relaxed_in": "r²SCAN+rVV10", "starting_structure": "a calculated one from the Alexandria database"}, "values": {"filled_shells": {"K 3p": {"electrons_per_atom": 6.0, "centre_eV": -13.86, "lower_mark_eV": -14.0, "upper_mark_eV": -13.7}, "Dy 5d": {"electrons_per_atom": 1.8, "centre_eV": null, "lower_mark_eV": null, "upper_mark_eV": -0.8}, "Sb 5s": {"electrons_per_atom": 2.0, "centre_eV": -8.25, "lower_mark_eV": -11.5, "upper_mark_eV": -0.9}, "Sb 5p": {"electrons_per_atom": 2.6, "centre_eV": null, "lower_mark_eV": null, "upper_mark_eV": -2.0}, "Te 5s": {"electrons_per_atom": 1.8, "centre_eV": -10.25, "lower_mark_eV": -11.2, "upper_mark_eV": -8.4}, "Te 5p": {"electrons_per_atom": 4.7, "centre_eV": -1.67, "lower_mark_eV": -3.4, "upper_mark_eV": -0.5}}, "shares_within_0.3_eV_of_the_valence_band_top_percent": {"Te 5p": 77, "Sb 5s": 13, "Dy 5d": 6, "Sb 5p": 1, "the rest": 3}, "shares_within_0.3_eV_of_the_conduction_band_bottom_percent": {"Sb 5p": 54, "Te 5p": 19, "Te 5s": 10, "Dy 5d": 4, "the rest": 13}, "shares_of_the_highest_filled_state_percent": {"Te 5p": 82, "Sb 5s": 15, "the rest": 3}, "shares_of_the_lowest_empty_state_percent": {"Sb 5p": 56, "Te 5s": 12, "Te 5p": 10, "Dy 5d": 5, "the rest": 17}}, "ground_state": {"method": "r²SCAN+rVV10", "program": "our DFT code", "energy_above_hull_meV_per_atom": 3, "magnetic_order_without_4f_moments": "none"}, "notes_on_the_results": {"notes": ["Part of Dy 5d lies far down, among the s bands, which pull its lower mark down to −9.1 eV, and can pull its centre too, which comes out at −2.41 eV, so neither is given as a value.", "Part of Sb 5p lies far down, among the s bands, which pull its lower mark down to −8.6 eV, and can pull its centre too, which comes out at −3.53 eV, so neither is given as a value.", "The highest energy at which K 3p holds most of the states is −13.68 eV, and the next band begins 1.80 eV above that.", "The remaining notes are on the crystal's structure and ground state.", "The ground state's band edges weren't searched for again with spin–orbit coupling, so its gap with that may be too wide."]}, "run_times": {"this_property": ["Our DFT code, r²SCAN+rVV10 single point with density of states (8 atoms, 72 k-points, 728-point k-mesh for the density of states): 58 s on 16 vCPUs (Intel Xeon)."]}}